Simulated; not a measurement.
{"material": "amorphous SiO₂/largely crystalline HfO₂ with an oxide layer of 50% Ba and 50% Ca", "family": "dipole layers between amorphous silica and largely crystalline hafnia", "design": {"dopant": "Ca", "codopant": "Ba", "share": 50}, "added_cations_1e14_per_cm2": {"Ba": 3.63, "Ca": 3.63}, "method": "Learned potentials made this structure. NEP89 quenched the two films, and PET-MAD relaxed them, and then, with every mass set to 25 u, melted the middle of the stack at 5000 K, held it at 3200 K for 4.5 ps, cooled it to 1400 K in 9 ps and then to 100 K, and relaxed it. r²SCAN at 500 eV (PAW, Γ point, dipole correction) then relaxed it for up to 12 steps, towards 0.12 eV/Å. Atoms tagged 0 stayed where the potentials put them, and those tagged 2 moved as one body. The undoped stacks' and crystalline oxides' values were calculated beforehand in the DFT code, with the same PAW files. A threshold shift is the vacuum step of a blank, which is the same stack with a layer of HfO₂, less this stack's.", "check_against_measurements": "This method missed its check: for six elements, differences between mean shifts were 0.32 V off, where 0.25 was allowed and predicting no change gives 0.44. That supports a large change's direction, and not its size. The other quantities are unchecked. No measured shift was compared for Ba. No measured shift was compared for Ca.", "limits": "There is no silicon channel, gate metal or fixed charge, and the layer was put at the interface by hand. The potentials have no explicit long-range electrostatics. PET-MAD's energies favour large dipoles more than r²SCAN's do, so it probably exaggerates differences between layers. The slab's free faces can set its gap. The melt's height is fixed by an assumed volume for each oxide, which the added thickness mostly repeats.", "note": "This is one small glass. Its step scatters from glass to glass by 0.6 to 1.2 V, depending on the layer, so only the mean of many is a prediction. A state's shares are as the DFT code divides it among the atoms, and another division would give other shares.", "zero_of_the_shifts": "The blank only adds HfO₂ to HfO₂, which should shift nothing, yet its vacuum step lies 0.26 ± 0.05 V from that of the stack with no layer, for an unknown cause. So the zero of these shifts is unsure by about that much, and those from the blank were mostly more negative than the measured ones.", "threshold_shift_of_all_cells_V": {"mean": -1.093, "standard_error": 0.077, "cells": 128, "mean_from_the_stack_with_no_layer": -0.828}, "r2SCAN": {"vacuum_step_hafnia_less_silica_eV": -0.585, "slab_gap_eV": 3.657, "highest_filled_state_shares": {"O": 0.95, "Si": 0.03, "Hf": 0.0, "Ba": 0.02, "Ca": 0.0}, "lowest_empty_state_shares": {"O": 0.63, "Si": 0.29, "Hf": 0.02, "Ba": 0.05, "Ca": 0.02}, "threshold_shift_V": -0.381, "largest_force_left_eV_per_angstrom": 0.105, "dopants": {"Ba": {"effective_coordination_number": 5.06, "oxygen_bond_angstrom": 2.712, "share_of_its_oxygens_on_Si": 0.68, "share_of_its_oxygens_on_Hf": 0.41}, "Ca": {"effective_coordination_number": 4.3, "oxygen_bond_angstrom": 2.268, "share_of_its_oxygens_on_Si": 0.46, "share_of_its_oxygens_on_Hf": 0.69}}, "Si_O_Si_bridges": 41, "oxygens_on_one_Si": 13, "O_O_bonds": 0}, "HSE06_on_that_structure": {"vacuum_step_hafnia_less_silica_eV": -0.677, "slab_gap_eV": 4.684}, "structure_from_the_learned_potentials": {"cell_angstrom": [10.5, 10.5, 29.0], "elements": "O Si Si Si O O O Si O O O O O O O Si O O Si Si O O Si O O Si O O Si O Si O Si O Si O O O Si O O O O O Si Si O O O Si O O O O Si O O Si O O O O O Si O Si O Si Si Si O O O O Hf O O O Hf Hf O Hf O Hf Hf O O Hf O O O O Hf O O O O Hf Hf O O O Hf O O Hf O O O O Hf O Hf Hf O O Hf Hf Hf O O O O O O O O O Hf O O Hf Hf Hf Hf O O O O Hf O O O O Ba Ca Ba Ca Ca O O Ba O Ca O O O O Ba O", "tags": "0001010110010101001110110111000101111000000100001001010101111010110001011212121111122222121211121222222211212221121212112122121111212212112221111111111111111111", "positions_angstrom": [[7.743, 0.365, 5.558], [9.655, 6.299, 8.177], [7.18, 1.645, 6.434], [9.554, 8.845, 12.812], [1.966, 5.513, 5.76], [2.828, 4.138, 9.682], [10.245, 7.582, 7.392], [0.458, 1.568, 10.028], [0.415, 3.27, 10.135], [6.762, 8.245, 5.364], [7.498, 1.3, 8.012], [10.423, 8.006, 11.689], [8.402, 5.485, 7.527], [1.546, 1.213, 11.264], [0.429, 5.288, 8.099], [1.722, 2.223, 15.604], [3.124, 0.401, 6.785], [3.268, 7.054, 7.523], [9.071, 1.227, 13.268], [9.254, 2.076, 16.174], [7.965, 8.862, 12.371], [9.973, 4.476, 5.807], [4.874, 5.517, 11.052], [4.912, 0.386, 14.619], [5.882, 6.712, 7.351], [4.296, 0.042, 13.189], [5.456, 9.876, 12.172], [7.115, 10.122, 10.154], [1.796, 0.036, 7.655], [5.55, 1.588, 6.234], [4.544, 6.226, 8.109], [9.487, 1.133, 10.331], [3.195, 3.532, 8.201], [9.325, 6.57, 9.728], [10.078, 6.463, 11.179], [0.173, 2.768, 15.787], [3.058, 9.518, 13.285], [1.057, 1.199, 8.549], [6.973, 10.341, 8.56], [4.412, 6.795, 5.225], [4.245, 4.676, 7.727], [9.366, 8.758, 5.373], [4.045, 2.17, 8.31], [4.185, 6.1, 12.313], [7.913, 9.271, 5.953], [8.308, 4.665, 6.129], [7.144, 5.593, 5.326], [2.264, 9.379, 8.7], [5.874, 4.358, 10.875], [2.872, 6.86, 5.945], [5.365, 10.351, 8.202], [4.629, 6.471, 9.725], [7.734, 9.245, 7.602], [9.384, 2.753, 13.044], [6.051, 6.814, 5.74], [1.072, 5.77, 10.927], [7.751, 3.126, 6.103], [7.021, 10.07, 11.778], [8.918, 0.996, 14.941], [3.846, 1.451, 12.436], [1.847, 1.942, 13.996], [1.903, 3.441, 7.189], [10.025, 10.421, 12.913], [0.908, 4.65, 6.666], [8.199, 3.286, 16.158], [2.33, 2.034, 12.44], [0.64, 10.018, 6.684], [0.274, 8.526, 6.193], [4.538, 0.976, 7.352], [1.578, 4.231, 10.71], [1.712, 7.989, 5.555], [7.572, 0.909, 12.575], [0.676, 5.725, 17.99], [2.16, 5.747, 21.954], [9.994, 2.163, 19.596], [10.133, 2.251, 21.747], [8.401, 5.818, 17.824], [2.161, 9.247, 21.957], [4.941, 2.309, 19.722], [4.581, 5.769, 19.662], [5.854, 4.12, 16.228], [9.793, 5.67, 19.495], [0.705, 9.184, 18.007], [3.626, 9.246, 23.354], [6.291, 0.503, 22.252], [7.406, 2.254, 21.955], [4.878, 5.752, 21.77], [6.291, 7.501, 22.253], [1.932, 0.736, 16.252], [4.921, 0.5, 23.727], [5.851, 5.866, 18.152], [7.737, 4.003, 23.771], [9.88, 9.111, 19.62], [6.032, 4.095, 20.08], [0.754, 4.075, 20.07], [7.403, 9.252, 21.958], [3.302, 9.27, 18.008], [3.626, 2.245, 23.354], [8.883, 2.251, 23.335], [10.175, 7.501, 23.702], [7.735, 0.504, 23.77], [10.132, 5.75, 21.747], [3.625, 5.746, 23.352], [4.878, 9.251, 21.771], [0.748, 7.476, 20.005], [1.935, 0.32, 18.319], [2.478, 7.495, 23.771], [5.957, 9.265, 18.367], [2.478, 3.996, 23.77], [4.922, 7.497, 23.728], [1.046, 0.496, 22.235], [8.806, 3.75, 19.238], [2.069, 7.492, 18.144], [1.046, 3.996, 22.233], [6.029, 0.514, 20.167], [2.478, 0.496, 23.775], [7.044, 4.21, 17.825], [8.883, 5.75, 23.335], [1.966, 4.128, 18.287], [3.533, 3.79, 19.524], [10.177, 3.998, 23.703], [8.708, 7.393, 19.821], [10.174, 0.501, 23.703], [4.922, 4.0, 23.729], [3.444, 7.519, 19.784], [4.879, 2.253, 21.772], [6.711, 7.763, 16.297], [5.959, 7.476, 20.128], [4.545, 9.263, 19.714], [3.232, 5.746, 18.013], [2.161, 2.245, 21.957], [7.182, 7.468, 18.307], [1.046, 7.497, 22.233], [8.882, 9.25, 23.335], [7.324, 0.376, 18.437], [7.405, 5.751, 21.956], [6.309, 2.242, 18.216], [6.86, 0.264, 16.491], [7.736, 7.501, 23.769], [6.291, 4.002, 22.253], [10.131, 9.251, 21.747], [3.586, 0.773, 19.437], [0.837, 0.345, 20.072], [8.803, 0.49, 19.902], [9.427, 5.157, 14.663], [1.54, 9.239, 14.935], [8.211, 3.339, 10.727], [8.306, 9.22, 15.777], [5.053, 9.346, 16.301], [9.212, 1.375, 17.621], [2.571, 3.424, 16.302], [2.762, 8.471, 10.783], [1.146, 2.239, 18.34], [6.179, 2.057, 15.461], [9.836, 8.234, 14.279], [9.216, 5.636, 12.206], [8.502, 9.143, 18.039], [2.176, 3.631, 12.104], [4.209, 5.741, 15.45], [2.4, 7.61, 16.146]]}, "structure_after_r2SCAN": {"cell_angstrom": [10.5, 10.5, 29.0], "elements": "O Si Si Si O O O Si O O O O O O O Si O O Si Si O O Si O O Si O O Si O Si O Si O Si O O O Si O O O O O Si Si O O O Si O O O O Si O O Si O O O O O Si O Si O Si Si Si O O O O Hf O O O Hf Hf O Hf O Hf Hf O O Hf O O O O Hf O O O O Hf Hf O O O Hf O O Hf O O O O Hf O Hf Hf O O Hf Hf Hf O O O O O O O O O Hf O O Hf Hf Hf Hf O O O O Hf O O O O Ba Ca Ba Ca Ca O O Ba O Ca O O O O Ba O", "tags": "0001010110010101001110110111000101111000000100001001010101111010110001011212121111122222121211121222222211212221121212112122121111212212112221111111111111111111", "positions_angstrom": [[7.743, 0.365, 5.558], [9.655, 6.299, 8.177], [7.18, 1.645, 6.434], [9.441, 8.702, 12.647], [1.966, 5.513, 5.76], [2.794, 4.123, 9.671], [10.245, 7.582, 7.392], [0.333, 1.531, 9.954], [0.35, 3.225, 10.09], [6.762, 8.245, 5.364], [7.498, 1.3, 8.012], [10.341, 7.879, 11.561], [8.402, 5.485, 7.527], [1.373, 1.087, 11.156], [0.429, 5.288, 8.099], [1.526, 1.82, 15.388], [3.124, 0.401, 6.785], [3.268, 7.054, 7.523], [8.932, 1.036, 13.068], [9.072, 1.717, 15.928], [7.822, 8.68, 12.31], [9.973, 4.476, 5.807], [4.782, 5.456, 11.043], [4.592, 0.111, 14.447], [5.882, 6.712, 7.351], [4.081, -0.212, 12.983], [5.312, 9.631, 12.048], [7.078, 9.985, 10.114], [1.796, 0.036, 7.655], [5.55, 1.588, 6.234], [4.544, 6.226, 8.109], [9.339, 1.13, 10.16], [3.195, 3.532, 8.201], [9.274, 6.457, 9.723], [10.016, 6.309, 11.178], [0.001, 2.416, 15.598], [2.851, 9.258, 13.016], [1.057, 1.199, 8.549], [6.973, 10.341, 8.56], [4.412, 6.795, 5.225], [4.245, 4.676, 7.727], [9.366, 8.758, 5.373], [4.045, 2.17, 8.31], [3.995, 6.026, 12.248], [7.913, 9.271, 5.953], [8.308, 4.665, 6.129], [7.144, 5.593, 5.326], [2.264, 9.379, 8.7], [5.786, 4.297, 10.935], [2.872, 6.86, 5.945], [5.365, 10.351, 8.202], [4.645, 6.435, 9.719], [7.734, 9.245, 7.602], [9.251, 2.56, 12.903], [6.051, 6.814, 5.74], [1.027, 5.662, 10.937], [7.751, 3.126, 6.103], [6.87, 9.884, 11.711], [8.775, 0.662, 14.696], [3.721, 1.219, 12.228], [1.692, 1.646, 13.796], [1.903, 3.441, 7.189], [9.874, 10.269, 12.613], [0.908, 4.65, 6.666], [8.02, 2.918, 15.912], [2.224, 1.841, 12.295], [0.64, 10.018, 6.684], [0.274, 8.526, 6.193], [4.538, 0.976, 7.352], [1.535, 4.133, 10.695], [1.712, 7.989, 5.555], [7.381, 0.743, 12.48], [0.37, 5.207, 17.572], [1.856, 5.239, 21.568], [9.716, 1.68, 19.24], [9.829, 1.744, 21.362], [8.134, 5.348, 17.432], [1.856, 8.74, 21.571], [4.656, 1.808, 19.342], [4.304, 5.292, 19.287], [5.606, 3.603, 15.9], [9.513, 5.186, 19.119], [0.432, 8.699, 17.628], [3.322, 8.738, 22.969], [5.986, -0.005, 21.867], [7.102, 1.746, 21.569], [4.574, 5.244, 21.384], [5.986, 6.993, 21.867], [1.672, 0.302, 15.955], [4.617, -0.008, 23.341], [5.565, 5.41, 17.759], [7.432, 3.495, 23.385], [9.598, 8.626, 19.243], [5.755, 3.606, 19.675], [0.461, 3.602, 19.702], [7.099, 8.745, 21.572], [3.034, 8.759, 17.58], [3.322, 1.738, 22.969], [8.579, 1.744, 22.949], [9.871, 6.994, 23.316], [7.431, -0.004, 23.384], [9.827, 5.243, 21.362], [3.321, 5.238, 22.966], [4.574, 8.744, 21.386], [0.451, 6.952, 19.604], [1.665, -0.18, 17.981], [2.174, 6.988, 23.385], [5.694, 8.788, 17.98], [2.174, 3.489, 23.384], [4.617, 6.99, 23.342], [0.742, -0.011, 21.85], [8.528, 3.276, 18.89], [1.775, 6.992, 17.777], [0.742, 3.488, 21.847], [5.742, 0.013, 19.788], [2.174, -0.012, 23.39], [6.757, 3.731, 17.507], [8.579, 5.242, 22.949], [1.704, 3.644, 17.969], [3.267, 3.296, 19.186], [9.872, 3.49, 23.318], [8.417, 6.906, 19.441], [9.869, -0.007, 23.317], [4.617, 3.492, 23.343], [3.157, 7.046, 19.416], [4.575, 1.745, 21.386], [6.488, 7.307, 15.91], [5.671, 6.991, 19.739], [4.27, 8.762, 19.322], [2.943, 5.267, 17.694], [1.857, 1.737, 21.571], [6.91, 6.995, 17.925], [0.741, 6.99, 21.847], [8.578, 8.743, 22.949], [7.054, -0.096, 18.087], [7.101, 5.244, 21.57], [6.046, 1.744, 17.858], [6.654, -0.183, 16.121], [7.432, 6.993, 23.384], [5.986, 3.494, 21.868], [9.827, 8.743, 21.362], [3.321, 0.258, 19.063], [0.542, -0.17, 19.702], [8.512, -0.005, 19.557], [9.407, 4.948, 14.798], [1.39, 8.821, 14.729], [8.126, 3.336, 10.689], [8.084, 8.816, 15.449], [4.858, 8.934, 15.924], [8.978, 0.927, 17.322], [2.417, 2.965, 16.09], [2.58, 8.177, 10.672], [0.909, 1.742, 18.044], [6.081, 1.646, 15.05], [9.759, 8.082, 14.093], [9.17, 5.49, 12.212], [8.237, 8.674, 17.676], [2.137, 3.46, 12.046], [4.031, 5.297, 15.158], [2.019, 7.007, 15.775]]}, "run_times": ["melt and quench of 2 cells with the learned potential PET-MAD, 64 runs (160 atoms): 1,966 to 6,242 s each on 4 vCPUs (AMD EPYC, Intel Xeon).", "r²SCAN relaxation, 128 runs (160 atoms): 118 to 1,112 s each on 16 vCPUs (AMD EPYC, Intel Xeon).", "HSE06 single point, 4 runs (160 atoms): 519 to 1,405 s each on 16 vCPUs (AMD EPYC, Intel Xeon)."]}